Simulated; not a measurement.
{"formula": "Er", "space_group": "P6_3/mmc", "property": "relaxed structure and ground state", "method": {"name": "PBE", "program": "our DFT code", "in_general": "The crystal is relaxed with density functional theory in our DFT code, a plane-wave PAW code, using PBE, a GGA functional, with spin. DFT starts from a learned potential's guess (PET-MAD or PET-OMat) where that lies near the starting structure, and from the starting structure too where the guess goes far. A few collinear magnetic orders are tried wherever a moment survives, and the relaxation keeps the starting symmetry unless such an order lowers it. All this is at 0 K, for perfectly ordered crystals, without zero-point energy, spin–orbit coupling, a Hubbard U or long-range dispersion forces.", "caveats": ["Holding 4f in the core can leave false steps in formation energy against La and Lu, which keep it in the valence. We haven't measured them in PBE. A frozen 4f shell overstates the lanthanides' contraction. In our r²SCAN tests against measured cells, insulators' volumes were typically 2% too large with Pr or Nd and 1 to 2% too small with Dy to Tm, against 0.5% too large with Y, La or Lu.", "Our PAW files hold the 4f electrons of Er in the core, as those of a trivalent ion, so its 4f moments and levels are left out unless a method treats that shell by name."]}, "notes": ["Er is calculated as trivalent, with its 4f electrons held in the core, so their moment and levels are left out. Its PAW file is pslibrary's, regenerated by Quantum ESPRESSO 7.5's atomic code with an added f projector that was set by agreement with VASP.", "Holding 4f in the core can leave false steps in formation energy against La and Lu, which keep it in the valence. We haven't measured them in PBE. A frozen 4f shell overstates the lanthanides' contraction. In our r²SCAN tests against measured cells, insulators' volumes were typically 2% too large with Pr or Nd and 1 to 2% too small with Dy to Tm, against 0.5% too large with Y, La or Lu."], "structure": {"cell": {"a": 3.583, "c": 5.558}, "sites": [["Er", "2c", "1/3", "2/3", 0.25]], "relaxed_in": "PBE", "starting_structure": "a measured one from the Crystallography Open Database", "before_relaxation": {"space_group": "P6_3/mmc", "cell": {"a": 3.559, "c": 5.587}, "sites": [["Er", "2c", "1/3", "2/3", 0.25]]}}, "values": {"volume_Å3_per_atom": 30.89, "density_g_per_cm3": 8.99, "formation_energy_eV_per_atom": 0.0, "band_gap_eV": 0.0, "magnetic_order_without_4f_moments": "none"}, "measured": ["Measured at an unlisted temperature: a = 3.559 Å and c = 5.587 Å (Spedding et al., Acta Crystallographica, 1956; COD 9010995). The relaxed volume is 0.8% larger."], "notes_on_the_results": {"notes": ["Relaxed Er: space group P6_3/mmc, 2 atoms in the primitive cell, 30.89 Å³ per atom, 8.99 g/cm³", "Neighbours: Er has 12 Er (6 at 3.46 and 6 at 3.58 Å) [anticuboctahedron].", "Formation energy: 0.000 eV per atom, from hcp Er (space group P6_3/mmc).", "Magnetism: no moments. No lower state came from starting with parallel or opposed spins. Er's 4f moment is left out, since its 4f electrons are held in the core.", "Band gap (PBE): none, so it is a metal. The density of states at the Fermi level, averaged over about 0.1 eV, is 1.71 per eV per atom."]}, "run_times": {"this_calculation": ["Our DFT code, PBE single point, 6 runs: from 1 s (2 atoms, 196 k-points, spin-polarised) to 14 s (4 atoms, 576 k-points, spin-polarised, light settings) on 4 vCPUs (AMD EPYC), summing to 37 s.", "Our DFT code, PBE relaxation, 2 runs (2 atoms, 4 steps): 4 s (1,764 k-points) and 8 s (4,332 k-points) on 4 vCPUs (AMD EPYC).", "Our DFT code, PBE single point with band energies (2 atoms, 847 k-points, bands at 259 k-points): 2 s on 4 vCPUs (AMD EPYC).", "Together these used 3.4 vCPU-minutes."]}}